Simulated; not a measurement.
{"property": "migration barrier of a dopant or an impurity", "host": "GaSb", "host_structure": "zinc-blende", "guest": "Sn", "defect": "interstitial Sn", "charge": 2, "unpaired_electrons": 0, "choice_of_charge": "A rough first look in r²SCAN tried the charges +4, +2 and 0, and set aside +4 and 0, for which it had no lowest form that held its carriers. This one was taken as the only one left. It needn't be the stable one at a given Fermi level.", "definition": "The highest point of the lowest path that was found on which the guest can travel without end in at least one direction, counted from the defect's lowest form (a form is a relaxed local minimum), at a fixed charge and spin. As for diffusion in equilibrium, the path needn't pass through that form, though a guest that starts there has to get out of it first. The guest may take a host atom's site while that atom stays beside it (within 3.3 Å for the lowest form, unless the path has a lower one, and about 4.7 Å on the way, or 0.3 Å more in the larger cell). It leaves out the energy to form the defect, and any trapping at others.", "method": "Plane-wave PAW DFT in our DFT code, on the host's r²SCAN lattice, with the supercell fixed and all atoms free. Forms were relaxed from many starts and joined by climbing-image elastic bands, in r²SCAN at 420 eV, in 64 sites with 2×2×2 k-points. The search then went on from its low forms and hops in 128 sites with one mean-value k-point. In all it took 84 relaxations and 51 bands in r²SCAN. r²SCAN's barrier is from single points on the deciding structures, at 520 eV with 2×2×2 k-points. HSE06's adds to each of those the change from r²SCAN to HSE06 in the 64-site cell, where both relaxed the forms and the bands. HSE06 had no search of its own. The barrier has no spin polarisation. Single points at 420 eV, with the searches' k-points, then tested the lowest form and the highest saddle against r²SCAN's triplet and, if that lay under 2.5 eV above, against a start with opposite spins. Warnings about magnetism can come from those. A charged cell has a uniform background, and no correction, which would nearly cancel in a barrier. There is no zero-point, thermal, spin–orbit or added dispersion term.", "known_errors": "Against measured barriers of interstitials, r²SCAN missed 13 in covalent semiconductors, mostly silicon, by 0.11 eV on average (at worst 0.75 too low); 5 of H, Li and He in TiO₂, SnO₂ and In₂O₃ by 0.42 eV on average (at worst 1.15 too low); and 10 loosely measured ones, most in nitrides, by 0.43 eV on average (at worst 1.15 too low). HSE06 did about as well. None was of a halogen or in HfO₂, ZrO₂ or Al₂O₃, and a measured barrier can include trapping or be along a harder direction. The search can miss a lower form or path. A second one, with other random starts and twice the effort, moved 3 of 97 barriers by over 0.1 eV. VASP, on the same structures, came within 0.02 eV of 18 r²SCAN barriers of closed-shell defects in hosts with a gap, on average, and 0.11 at worst.", "migration_barrier_eV": {"r2SCAN": 1.44, "HSE06": 1.52}, "r2SCAN_barrier_is_for_travel": "in all three dimensions", "directions": {"about": "These are r²SCAN's as relaxed, and those by extent count from form A. Directions and planes are in the conventional cell, and stand for their equivalents, which together may span more dimensions than one path does. All but the lowest had a lighter search, and so are upper bounds.", "r2SCAN_barriers_by_extent_of_travel_eV": {"in all three dimensions": 1.49}, "if_it_never_rests_on_a_host_site": {"r2SCAN_barrier_eV": 1.47, "from_a_form_whose_r2SCAN_energy_is_eV": 0.24, "which_is": "Sn between the sites. Nearest to the guest are 4 Ga at 2.86 to 2.87 Å and 6 Sb at 3.15 Å."}}, "path": {"about": "Structures and energies here are r²SCAN's as relaxed, before the final single points, and energies count from form A. A letter stands for all of a form's copies by symmetry, and a hop may be taken either way. Up to five of the lowest forms are listed, with those on the path. Other atoms than those named may lie well off their sites.", "forms": {"A": {"r2SCAN_energy_eV": 0.0, "is": "Sn on a site of Ga, with a displaced Ga atom 2.9 Å from it. Nearest to the guest are 4 Sb at 2.80 to 2.86 Å and 1 Ga at 2.93 Å."}, "B": {"r2SCAN_energy_eV": 0.24, "is": "Sn on a site of Ga, with a displaced Ga atom 3.2 Å from it. Nearest to the guest are 4 Sb at 2.80 to 2.88 Å and 1 Ga at 3.23 Å."}, "C": {"r2SCAN_energy_eV": 0.24, "is": "Sn between the sites. Nearest to the guest are 4 Ga at 2.86 to 2.87 Å and 6 Sb at 3.15 Å."}, "D": {"r2SCAN_energy_eV": 0.74, "is": "Sn between the sites. Nearest to the guest are 4 Sb at 2.86 to 2.88 Å and 6 Ga at 3.17 to 3.18 Å."}, "E": {"r2SCAN_energy_eV": 1.5, "is": "Sn 0.5 Å from a site of Sb, with a displaced Sb atom 2.7 Å from it. Nearest to the guest are 1 Ga at 2.66 Å, 1 Sb at 2.70 Å and 3 Ga at 2.89 to 2.93 Å."}}, "hops": [{"hop": 1, "between": ["A", "C"], "largest_moves": "Ga by 2.8 Å and Sn by 2.6 Å", "r2SCAN_energies_along_it_eV": [0.0, 0.24, 0.99, 1.49, 1.33, 0.92, 0.65, 0.34, 0.25], "is_the_highest": true}], "a_sequence_of_hops_that_repeats": [1, 1], "at_the_highest_saddle": "Nearest to the guest are 3 Sb at 2.76 to 2.93 Å, 1 Ga at 2.94 Å and 1 Ga at 3.21 Å."}, "r2SCAN_as_relaxed_by_sites_in_the_supercell_eV": {"64": 1.49, "128": 1.49, "64, for the larger cell's form and saddle": 1.49}, "structures": {"about": "The cells are the host's r²SCAN ones. The atoms are those within 4.5 Å of the guest, in Å from it, as r²SCAN relaxed them. The saddle needn't lie beside the lowest form.", "space_group": "F-43m (216)", "conventional_cell_ang": [[6.132, 0.0, 0.0], [0.0, 6.132, 0.0], [0.0, 0.0, 6.132]], "supercell_ang": [[0.0, 12.265, 12.265], [12.265, 0.0, 12.265], [12.265, 12.265, 0.0]], "lowest_form": ["Sn 0.00 0.00 0.00", "Sb 1.61 1.62 -1.62", "Sb -1.69 1.59 1.67", "Sb 1.58 -1.69 1.69", "Sb -1.69 -1.67 -1.59", "Ga -1.71 -1.68 1.68", "Ga 3.04 3.05 0.09", "Ga 3.04 -0.10 -3.06", "Ga -0.12 3.05 -3.05", "Ga 3.04 -3.18 0.03", "Ga 3.04 -0.03 3.18", "Ga -0.05 -3.18 -3.05", "Ga -0.04 3.05 3.18", "Ga -3.19 3.05 0.02", "Ga -3.19 -0.02 -3.05"], "highest_saddle": ["Sn 0.00 0.00 0.00", "Sb 2.55 0.75 -0.75", "Sb -1.02 0.71 2.65", "Sb -1.02 -2.65 -0.71", "Ga -0.30 -2.07 2.07", "Ga 0.78 2.20 -2.21", "Ga -2.48 -0.95 -2.20", "Ga -2.48 2.20 0.95", "Sb -0.81 3.63 -0.58", "Sb -0.81 0.58 -3.63", "Sb -3.93 0.58 -0.58", "Sb 2.31 -2.45 2.45"]}, "warnings_in_any_run_including_those_set_aside": {"cutoff_below_recommended": "The cutoff of 420 eV is below the recommended 500 eV.", "neb_end_point": "The first end point has a residual force of 0.101 eV/Å, so the barrier from this end point is underestimated.", "lost_moment": "An atom or the cell lost its initial magnetic moment."}, "run_times": ["a first look at one charge, with several r²SCAN relaxations side by side, in our DFT code (65 atoms): 1,028 s on 16 vCPUs (AMD EPYC).", "a stretch of the search, which is many r²SCAN relaxations and elastic bands, in our DFT code, 7 runs (65 to 129 atoms): 489 to 6,708 s each on 16 vCPUs (AMD EPYC).", "r²SCAN single point, in our DFT code, 2 runs (65 atoms): 72 to 94 s each on 16 vCPUs (AMD EPYC).", "r²SCAN single point, at the higher cutoff and on the finer mesh, in our DFT code, 4 runs (129 atoms): 169 to 430 s each on 16 vCPUs (AMD EPYC).", "relaxations in r²SCAN and then in HSE06, in our DFT code (65 atoms): 384 s on 16 vCPUs (AMD EPYC).", "elastic bands in r²SCAN and then in HSE06, with their ends' relaxations, in our DFT code, 3 runs (65 atoms): 1,177 to 1,578 s each on 32 vCPUs (AMD EPYC).", "HSE06 single point, in our DFT code (65 atoms): 297 s on 16 vCPUs (AMD EPYC).", "r²SCAN single points that test a closed shell against spin-polarised states, in our DFT code (129 atoms): 563 s on 16 vCPUs (AMD EPYC).", "r²SCAN and HSE06 single points that test a closed shell against spin-polarised states, in our DFT code, 2 runs (65 atoms): 2,126 to 2,296 s each on 16 vCPUs (AMD EPYC).", "r²SCAN and HSE06 single points that test a closed shell against spin-polarised states, in our DFT code, 2 runs (65 atoms): 1,712 to 1,753 s each on 32 vCPUs (AMD EPYC)."]}